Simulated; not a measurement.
{"formula": "Rh6BSb2", "space_group": "C2/m", "property": "electric field gradients and quadrupole couplings", "method": {"name": "r²SCAN", "program": "dft", "known_error": "In our tests on 74 crystals, 83 quadrupole couplings of various elements lay typically 10% from the measured ones, and within 25% four times in five, though small ones can be far off."}, "notes": ["The gradients are for atoms at rest. Vzz is the tensor's principal value of largest size. A coupling is the size of eQVzz/h, for the isotope's tabulated quadrupole moment Q (Stone, IAEA, INDC(NDS)-0833, 2021). A site's number counts its element's sites in the structure's order.", "Spin–orbit coupling is left out, which can move the gradients at and beside Sb. In our tests it moved some heavy elements' by next to nothing, and Bi's in Bi₂Se₃ by over half."], "caution": "Some of these results are doubtful; see the notes after them.", "values": {"sites": {"Rh1": {"Vzz_1e21_V_per_m2": -6.26, "asymmetry": 0.04}, "Rh2": {"Vzz_1e21_V_per_m2": -5.81, "asymmetry": 0.21}, "B": {"Vzz_1e21_V_per_m2": 0.05, "asymmetry": 0.68, "isotope": "11B", "quadrupole_coupling_size_MHz": 0.048, "highest_NQR_line_MHz": 0.026}, "Sb": {"Vzz_1e21_V_per_m2": -6.07, "asymmetry": 0.21, "Vzz_axis": "along c (towards a neighbouring Rh)", "isotope": "121Sb", "quadrupole_coupling_size_MHz": 79.7, "highest_NQR_line_MHz": 23.7}}}, "structure": {"cell": {"a": 9.858, "b": 5.684, "c": 5.687, "beta": 125.01}, "sites": [["Rh", "4i", 0.2541, 0, 0.1997], ["Rh", "8j", 0.0255, 0.2551, 0.2806], ["B", "2a", 0, 0, 0], ["Sb", "4i", 0.2492, 0, 0.7401]], "relaxed_in": "r²SCAN", "starting_structure": "a calculated one from the Alexandria database"}, "ground_state": {"method": "r²SCAN", "program": "dft", "energy_above_hull_meV_per_atom": 0, "magnetic_order": "none"}, "notes_on_the_results": {"notes": ["By Löwdin's projections, Sb's p orbital along the axis of Vzz holds 1.04 electrons, and the two across it 1.02 each on average. These counts move charge from anions to cations, so they compare only between sites with like neighbours, and to about 0.03 electron. In our tests an imbalance of under 0.2 electron followed the gradient poorly.", "At Rh1, Rh2 and B, a coarser mesh of k-points may change the gradient by up to a quarter, or by 0.04 × 10²¹ V/m² where it is small."]}, "run_times": {"this_property": ["r²SCAN single point with electric field gradients, 2 runs (9 atoms): 18 s (11×11×11 k-mesh) and 45 s (2,800 k-points) on 16 vCPUs (AMD EPYC).", "r²SCAN single point (9 atoms, 700 k-points): 16 s on 16 vCPUs (AMD EPYC).", "Together these used 21 vCPU-minutes."]}}